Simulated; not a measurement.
{"formula": "Na2B4O7", "space_group": "P-1", "property": "relaxed structure and ground state", "method": {"name": "PBE", "program": "dft", "in_general": "The crystal is relaxed with density functional theory in a plane-wave PAW code, using PBE, a GGA functional, with spin. DFT starts from a learned potential's guess (PET-MAD or PET-OMat) where that lies near the starting structure, and from the starting structure too where the guess goes far. A few collinear magnetic orders are tried wherever a moment survives, and the relaxation keeps the starting symmetry unless such an order lowers it. All this is at 0 K, for perfectly ordered crystals, without zero-point energy, spin–orbit coupling, a Hubbard U or long-range dispersion forces."}, "structure": {"cell": {"a": 6.624, "b": 8.785, "c": 10.655, "alpha": 93.29, "beta": 94.32, "gamma": 90.91}, "sites": [["Na", "2i", 0.0206, 0.043, 0.2717], ["Na", "2i", 0.0621, 0.5822, 0.6433], ["Na", "2i", 0.3274, 0.1576, 0.4819], ["Na", "2i", 0.3904, 0.3573, 0.8892], ["B", "2i", 0.1055, 0.3116, 0.0772], ["B", "2i", 0.1544, 0.7551, 0.0895], ["B", "2i", 0.1648, 0.7771, 0.4704], ["B", "2i", 0.254, 0.739, 0.8691], ["B", "2i", 0.3362, 0.5612, 0.359], ["B", "2i", 0.3757, 0.8212, 0.2975], ["B", "2i", 0.426, 0.3249, 0.2267], ["B", "2i", 0.4512, 0.9416, 0.7759], ["O", "2i", 0.0208, 0.8162, 0.5439], ["O", "2i", 0.0332, 0.7044, 0.8359], ["O", "2i", 0.0494, 0.2822, 0.9483], ["O", "2i", 0.1891, 0.8181, 0.2097], ["O", "2i", 0.1883, 0.6151, 0.4376], ["O", "2i", 0.2867, 0.899, 0.8373], ["O", "2i", 0.3013, 0.7292, 0.0081], ["O", "2i", 0.3017, 0.3545, 0.1075], ["O", "2i", 0.3071, 0.8756, 0.4226], ["O", "2i", 0.3464, 0.4075, 0.3385], ["O", "2i", 0.3658, 0.6327, 0.7925], ["O", "2i", 0.4006, 0.1598, 0.2547], ["O", "2i", 0.4559, 0.0896, 0.7396], ["O", "2i", 0.4549, 0.6637, 0.3044]], "relaxed_in": "PBE", "starting_structure": "a measured one from the Crystallography Open Database", "before_relaxation": {"space_group": "P-1", "cell": {"a": 6.549, "b": 8.626, "c": 10.491, "alpha": 93.25, "beta": 94.87, "gamma": 90.84}, "sites": [["Na", "2i", 0.0229, 0.0362, 0.2725], ["Na", "2i", 0.0608, 0.5781, 0.6437], ["Na", "2i", 0.3247, 0.1606, 0.4823], ["Na", "2i", 0.3898, 0.367, 0.8875], ["B", "2i", 0.1079, 0.3192, 0.0778], ["B", "2i", 0.1555, 0.7444, 0.0909], ["B", "2i", 0.1715, 0.7778, 0.4741], ["B", "2i", 0.2507, 0.7399, 0.8685], ["B", "2i", 0.3445, 0.556, 0.3666], ["B", "2i", 0.3817, 0.8155, 0.2994], ["B", "2i", 0.4291, 0.3227, 0.2288], ["B", "2i", 0.4489, 0.9466, 0.7797], ["O", "2i", 0.0253, 0.8189, 0.5449], ["O", "2i", 0.0281, 0.7053, 0.8351], ["O", "2i", 0.049, 0.2966, 0.9473], ["O", "2i", 0.1913, 0.8067, 0.2124], ["O", "2i", 0.1965, 0.6127, 0.4443], ["O", "2i", 0.284, 0.9026, 0.8408], ["O", "2i", 0.3016, 0.7226, 0.008], ["O", "2i", 0.3049, 0.3636, 0.1101], ["O", "2i", 0.3144, 0.8756, 0.4243], ["O", "2i", 0.3513, 0.4007, 0.345], ["O", "2i", 0.3607, 0.6348, 0.7879], ["O", "2i", 0.4005, 0.1544, 0.2497], ["O", "2i", 0.4516, 0.096, 0.7425], ["O", "2i", 0.4653, 0.6584, 0.3116]]}}, "values": {"volume_Å3_per_atom": 11.87, "density_g_per_cm3": 2.17, "formation_energy_eV_per_atom": -2.358, "band_gap_eV": 4.61, "least_direct_gap_eV": 4.67, "magnetic_order": "none"}, "measured": ["Measured at 298 K: a = 6.549 Å, b = 8.626 Å, c = 10.491 Å, α = 93.25°, β = 94.87° and γ = 90.84° (Nishiyasu and Kyono, Journal of Mineralogical and Petrological Sciences, 2023; COD 1570775). The relaxed volume is 4.7% larger. In the measured cell, the relaxed fractional coordinates put every atom within 0.13 Å of its measured place."], "notes_on_the_results": {"notes": ["Relaxed Na₂B₄O₇: space group P-1, 52 atoms in the primitive cell, 11.87 Å³ per atom, 2.17 g/cm³", "Neighbours: Na1 and Na4 have 6 O at 2.30 to 2.87 Å [more O from 3.22 Å]. Na2 has 6 O at 2.28 to 2.73 Å. Na3 has 7 O at 2.32 to 2.96 Å [1 more O at 3.52 Å]. B1, B2, B3, B5 and B8 have 3 O at 1.32 to 1.46 Å. B4, B6 and B7 have 4 O at 1.45 to 1.51 Å. O1 has 1 B at 1.32 Å and 3 Na (1 at 2.30, 1 at 2.32 and 1 at 2.38 Å). O2 has 2 B at 1.36 and 1.50 Å (124° apart) and 2 Na at 2.28 and 2.57 Å. O3, O4, O6, O7 and O8 have 2 B at 1.36 to 1.50 Å (119 to 130° apart) and 1 Na at 2.34 to 2.48 Å. O5, O11 and O12 have 2 B at 1.38 to 1.51 Å (117 to 122° apart) and 2 Na at 2.43 to 2.73 Å. O9 has 2 B at 1.41 and 1.49 Å (114° apart) and 3 Na (1 at 2.52, 1 at 2.58 and 1 at 2.87 Å). O10 and O13 have 2 B at 1.36 to 1.49 Å (126 to 129° apart) and 2 Na at 2.73 to 2.91 Å. O14 has 2 B at 1.37 and 1.49 Å (116° apart) and 2 Na at 2.37 and 2.96 Å. The shortest Na–B distance is 2.70 Å and Na–Na 3.03 Å.", "Formation energy: −2.358 eV per atom, from bcc Na (space group Im-3m), α-rhombohedral B (space group R-3m) and O₂ molecules.", "Magnetism: no moments survive from a start with parallel spins.", "Band gap (PBE): 4.61 eV, indirect, from the zone-boundary point k = (0, 0.5, −0.5) to Γ. The least direct gap is 4.67 eV, at Γ. Here k is in the reciprocal axes of the conventional cell."]}, "run_times": {"this_calculation": ["The learned potential PET-MAD, first guess at the structure, which DFT may not use (52 atoms): 20 s on 4 vCPUs (Intel Xeon).", "PBE single point, 2 runs (52 atoms): 13 s (72 k-points) and 38 s (18 k-points, spin-polarised) on 16 vCPUs (AMD EPYC).", "PBE relaxation (52 atoms, 18 k-points, 9 steps): 11 s on 16 vCPUs (AMD EPYC).", "PBE single point with band energies, 2 runs (52 atoms, 18 k-points): 9 s (bands at 29 k-points) and 20 s (bands at 95 k-points) on 16 vCPUs (AMD EPYC).", "Together these used 26 vCPU-minutes."]}}